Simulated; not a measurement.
{"formula": "SrLa2Al2O7", "space_group": "I4/mmm", "property": "point defect", "of": {"defect": "O vacancy", "site": ["O", "2b", 0, 0, 0.5]}, "method": {"name": "HSE06 supercell at one k-point, with the atoms held where r²SCAN left them after a search in PBEsol, and corrected for its size", "program": "VASP 6.6.1, with our DFT code for the band gap and the permittivities, and pydefect 0.10.1 for the correction", "known_error": "Seven anion vacancies' levels were 0.5 eV from measured ones on average."}, "notes": ["Charges from +2 to 0 were calculated, in a supercell of 108 atoms whose images lie 11.3 Å apart. There, at one mean-value k-point, away from Γ, VASP relaxed nine defect structures with PBEsol, and then, with r²SCAN, the best at each charge that the defect held. A relaxation stops, often at its first step in the second functional, once it is predicted to gain under 4 meV more in the first or 8 meV in the second, and that gain is counted. One that runs out of steps may have up to 50 meV left. The size correction (after Kumagai and Oba) uses a static permittivity of 20 to 26 by axis. Of three sites it is on the one that is lowest at a charge of +2, by 0.30 and 0.72 eV in PBEsol. Its other charges were started only there, and on another site its levels may differ.", "The remaining notes are on the crystal's structure and ground state.", "The gap in r²SCAN is typically 20 to 30% too narrow, by our tests."], "caution": "Some of these results are doubtful; see the notes after them.", "structure": {"cell": {"a": 3.751, "c": 20.582}, "sites": [["Sr", "2a", 0, 0, 0], ["La", "4e", 0, 0, 0.1801], ["Al", "4e", 0, 0, 0.4107], ["O", "2b", 0, 0, 0.5], ["O", "4e", 0, 0, 0.2992], ["O", "8g", 0, 0.5, 0.099]], "relaxed_in": "r²SCAN", "starting_structure": "a calculated one from the Materials Project"}, "values": {"host_band_gap_eV": 4.38, "stable_charges": [2, 1, 0], "further_charges_may_be_stable": true, "transition_levels": [{"charges": "+2/+1", "above_valence_band_eV": 3.64, "below_conduction_band_eV": 0.74}, {"charges": "+1/0", "above_valence_band_eV": 4.12, "below_conduction_band_eV": 0.26}]}, "ground_state": {"method": "r²SCAN", "program": "our DFT code", "energy_above_hull_meV_per_atom": 8, "magnetic_order": "none"}, "notes_on_the_results": {"notes": ["VASP then ran HSE06 on three of the defect's structures and on the perfect cell, with the atoms held. Those are the states that were stable in r²SCAN or might become so, and the hybrid hasn't tested any other charge. The valence-band top is the perfect cell's highest level, moved by r²SCAN's step from its k-point to the true top, and the gap of 4.4 eV is HSE06's by our DFT code.", "As the Fermi level rises through the gap, the defect's charge goes from +2 to +1, then 0. (+2/+1) lies 3.64 eV above the valence-band top and 0.74 eV below the conduction-band bottom. (+1/0) lies 4.12 eV above the valence-band top and 0.26 eV below the conduction-band bottom. No negative state was found to be stable in the gap.", "Counting from the valence-band top, the study from r²SCAN's energies, in the same gap, has (+2/+1) at 3.64 eV; (+1/0) at 4.19 eV.", "At a charge of +2, its 2 nearest Al (at first 1.84 Å away) move about 0.4 Å outwards. At a charge of +1, with one unpaired electron, its 2 nearest Al (at first 1.84 Å away) move about 0.25 Å outwards. At a charge of 0, its 2 nearest Al (at first 1.84 Å away) move about 0.15 Å inwards.", "Much of the conduction-band bottom lies on La, whose 4f levels r²SCAN misplaces, so the defect's levels are less sure than usual. No run was made at a negative charge, since the search stops where PBEsol shows no level of the defect's own for more electrons, so such a state isn't ruled out.", "HSE06 often makes so wide a gap too narrow, by a few tenths of an eV or, in the widest, by over 2 eV, so levels may lie further from one edge or both than is given, and one just inside the true gap may be missed."]}, "run_times": {"this_property": ["Our DFT code, r²SCAN single point (12 atoms, 72 k-points): 7 s on 4 vCPUs (Intel Xeon Platinum 8488C).", "Our DFT code, HSE06 single point with band energies (12 atoms, 49 k-points, bands at 4 k-points): 49 s on 16 vCPUs (AMD EPYC).", "Our DFT code, r²SCAN single point with band energies (12 atoms, 144 k-points, bands at 4 k-points): 8 s on 4 vCPUs (Intel Xeon).", "Our DFT code, r²SCAN DFPT Γ-point phonons, permittivity and Born charges with their ground state (12 atoms, 72 k-points, further k-points of its own for the field's response): 82 s on 4 vCPUs (Intel Xeon Platinum 8124M).", "pydefect, finite-size charge corrections, 10 runs: 2 to 3 s each on 4 vCPUs, summing to 26 s.", "Its runs, timed or not, include those on the perfect crystal, and the semilocal search for the defect's structures."]}}